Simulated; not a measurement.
{"formula": "Mg3AlSb3", "space_group": "Pnma", "property": "spin–orbit splittings at the band edges", "method": {"name": "r²SCAN with spin–orbit coupling", "program": "dft", "known_error": "In our tests on 11 semiconductors with no atom heavier than tellurium, r²SCAN's split-off energies were typically 5% under the measured ones (in Carrier and Wei, arXiv:cond-mat/0403409), while its gaps are usually too narrow, and its spin splittings have had only one test against measurement (Sakano et al., arXiv:1205.3005)."}, "notes": ["The bands, and so the gap, were made self-consistent with spin–orbit coupling, with no atom moved.", "The crystal has an inversion, which with time reversal keeps every level twofold, so no band's spins are split.", "Coordinates of k are in the reciprocal axes of the conventional cell."], "caution": "The crystal's structure or ground state is in some doubt; see the notes after the results.", "structure": {"cell": {"a": 11.888, "b": 4.241, "c": 13.868}, "sites": [["Mg", "4c", 0.0563, 0.25, 0.1028], ["Mg", "4c", 0.2605, 0.25, 0.2839], ["Mg", "4c", 0.3363, 0.25, 0.0033], ["Al", "4c", 0.0621, 0.25, 0.7044], ["Sb", "4c", 0.0446, 0.25, 0.3692], ["Sb", "4c", 0.116, 0.25, 0.8931], ["Sb", "4c", 0.2686, 0.25, 0.6259]], "relaxed_in": "r²SCAN", "starting_structure": "a guess, made by putting other elements into another crystal's structure, and relaxing or resizing it with learned potentials"}, "values": {"r²SCAN_gap_without_the_coupling_eV": 0.2, "r²SCAN_gap_with_the_coupling_eV": 0.16, "valence_top_at": "Γ", "conduction_bottom_at": "zone-boundary point k = (0, 0.5, 0.5)", "valence_spin_splitting_meV": 0, "valence_spin_splitting_coefficient_α_eV_Å": 0, "conduction_spin_splitting_meV": 0, "conduction_spin_splitting_coefficient_α_eV_Å": 0}, "ground_state": {"method": "r²SCAN", "program": "dft", "energy_above_hull_meV_per_atom": 104, "magnetic_order": "none"}, "notes_on_the_results": {"notes": ["Without the coupling, neither edge is a threefold level that lies clear of the other bands, so no split-off energy is given.", "The remaining notes are on the crystal's structure and ground state.", "The ground state's band edges weren't searched for again with spin–orbit coupling, so its gap with that may be too wide.", "In r²SCAN, a gap as narrow as this crystal's is often half the real one, or less."]}, "run_times": {"this_property": ["r²SCAN+SOC single point with band energies (28 atoms, 24 k-points, with a search for the band edges over many further k-points): 27 s on 16 vCPUs (AMD EPYC)."]}}